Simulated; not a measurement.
{"property": "core-level binding energies and their shifts (XPS)", "surface": "Mo(110), with half a layer of O in threefold hollows (2×1)", "species": "HCOOH (formic acid), adsorbed whole. 1 of its O is bonded to 2 Mo of the surface. It donates 1 hydrogen bond.", "structure_from": "r²SCAN+rVV10 in our DFT code relaxed it, after a search with a learned potential. It's the lowest structure found in which the adsorbate stays whole, but the search also met a lower product of a reaction. In that functional it lies at -1.25 eV from the clean slab and the free adsorbate.", "series": ["Core levels after adsorption of the carboxylic acids, RCOOH, on Mo(110), with half a layer of O in threefold hollows (2×1), changing the group R", "Core levels after adsorption of HCOOH on metals with adsorbed O, changing the metal, with its usual cover of O", "Core levels after adsorption of HCOOH on the metals, nitrides and oxides that meet in selective deposition, changing the surface"], "slab": "The slab was cut from the bulk crystal, with 4 atomic layers. The lowest 2 are held at the bulk's places. Here its cell has 64 Mo, 10 O, C and 2 H in all, on 1.12 nm², which makes 0.89 of the added species per nm². The pattern of O is borrowed from W(110).", "definition": "A binding energy is the energy that takes one electron out of that atom's core shell, with the other electrons relaxed and the nuclei held, as in the main line of an X-ray photoelectron spectrum (XPS). It counts from the Fermi level. For a shift from a gas, the clean face's work function is added. A shift is this line less the other, so that a positive one is a higher binding energy. Its initial-state part is the change in the depth of the shell's Kohn–Sham level without a hole, and its final-state part is the rest, which is negative where the hole is better screened. Satellites, multiplets and vibrations are left out.", "method": "Plane-wave PAW DFT in VASP 6.6.1, in r²SCAN, RPBE and PBEsol, all on that one structure, with a cutoff of 450 eV, real-space projectors, Gaussian smearing of 0.15 eV, a Γ-centred 3×3 mesh, and the Coulomb kernel cut off across the vacuum. The PAW files are Mo_sv, O, C and H. Each energy is the difference of two self-consistent total energies, with and without the hole (ΔSCF). The hole is spherical and has no spin, and the rest of the core is frozen. The runs have no spin. The electron goes to the Fermi level. Our own classical correction, for a charge and its mirror image with the calculated dipole, takes out the repulsion of the hole's periodic images. Charges are Bader's, from critic2, and count the hole's own. They're only a rough guide to a shift, since a hole makes its atom's basin swell, and the border between two atoms of one element moves easily. So a species' gain of Bader electrons overstates what the hole draws from the slab, most of all where its atom is bonded to the surface. A bond here is a distance within about 0.4 Å of the sum of two covalent radii.", "scale": "The calculation gives only differences, so each functional is made to match one measured line of each element, which no shift depends on: O 1s at 539.9 eV in H2O gas (as given by Ozaki et al., 2016); C 1s at 290.84 eV in CH4 gas (as given by Wang and Chong, 2025); Mo 3d5/2 at 227.9 eV from the Fermi level in molybdenum (as given by the X-Ray Data Booklet).", "known_errors": "Our lab check was on faces of metals, clean and with atoms or small molecules. r²SCAN missed 19 measured shifts of the substrate's own top atoms by 0.07 eV on average, or 20% of their mean size (RPBE by 0.06 eV and PBEsol by 0.06 eV), and by 0.1 at most, and had the right sign in 15 of the 15 of 0.2 eV or more. It missed 34 binding energies by 0.20 eV on average, or 0.05% (RPBE by 0.26 eV and PBEsol by 0.27 eV), and by 0.7 at most. In a change of those from one species or surface to another it missed by 0.29 eV, or 23% of the changes' mean size. That met our own marks. On the molecules by which we chose the PAW files, r²SCAN's shifts differed on average from those of all-electron PySCF, whose whole core relaxes, by 0.03 eV for O (2%; 8 molecules; 0.05 eV in the final-state part alone), 0.05 eV for C (1%; 10 molecules; 0.03 eV in the final-state part alone) and 0.17 eV for Mo (3%; 4 molecules; 0.04 eV in the final-state part alone). In tests on Al, Cu or Ru, a line moved by 0.02 eV on average and 0.07 at most with the holes twice as far apart, at the same coverage (6 holes, in PBEsol); by 0.01 eV on average and 0.02 at most with a finer k-mesh (6 holes, in PBEsol); by 0.04 eV on average and 0.14 at most with a cutoff of 600 eV and exact projectors (6 holes, in r²SCAN). At the top of a tall species the holes' distance moved one by 0.11 eV. No thicker slab of a metal was tested. No shift of a surface species from a free molecule was checked against measurements, and such a one also has the error of the face's vacuum level. The lines are for this coverage, and include the field of the species in the other cells. In three PBEsol tests outside metals, a quarter of the coverage moved a line by 0.14 to 0.37 eV, or 14 to 27% of the species' change to the vacuum level. A line also depends on its structure: bonds 0.02 Å shorter moved one molecule's Hf 4f by 0.22 eV.", "substrate": {"about": "Its own lines are of a hole in a supercell of 64 atoms of the bulk crystal, at the slab's calculated lattice. The scales' crystals have lattices of their own, so even a pure metal's line can differ a little from the one that sets its scale.", "binding_energy_eV": {"Mo 3d5/2": {"r²SCAN": 227.9, "RPBE": 227.9, "PBEsol": 227.9}}, "clean_face's_work_function_eV": {"r²SCAN": 5.09, "RPBE": 4.9, "PBEsol": 5.16}, "work_function_with_the_species_in_r²SCAN_eV": 4.45}, "lines": [{"line": "O 1s", "atom": "O1", "which_is": "O in HCOOH, bonded to C, and to 2 Mo of the surface", "atoms_like_it_with_itself": 1, "bond_lengths_ang": {"C": [1.25], "surface Mo": [2.2, 2.36]}, "height_over_the_clean_face's_outermost_heavy_atom_ang": 0.8, "binding_energy_eV": {"r²SCAN": 532.91, "RPBE": 532.77, "PBEsol": 532.93}, "shifts": [{"from": "free HCOOH's O bonded to C", "eV": {"r²SCAN": -0.88, "RPBE": -1.13, "PBEsol": -0.88}, "initial-state_part_in_r²SCAN_eV": 2.69, "final-state_part_in_r²SCAN_eV": -3.57}], "in_r²SCAN": {"bader_charge_without_and_with_the_hole_e": [-1.26, -0.78], "species'_gain_of_bader_electrons_with_the_hole": 0.65, "correction_for_the_hole's_images_already_included_eV": 0.0}}, {"line": "C 1s", "atom": "C2", "which_is": "C in HCOOH, bonded to H and 2 O", "atoms_like_it_with_itself": 1, "bond_lengths_ang": {"H": [1.09], "O": [1.25, 1.27]}, "height_over_the_clean_face's_outermost_heavy_atom_ang": 1.9, "binding_energy_eV": {"r²SCAN": 287.45, "RPBE": 287.24, "PBEsol": 287.34}, "shifts": [{"from": "free HCOOH's C bonded to H and 2 O", "eV": {"r²SCAN": -3.18, "RPBE": -3.3, "PBEsol": -3.1}, "initial-state_part_in_r²SCAN_eV": 1.92, "final-state_part_in_r²SCAN_eV": -5.1}], "in_r²SCAN": {"bader_charge_without_and_with_the_hole_e": [1.61, 0.37], "species'_gain_of_bader_electrons_with_the_hole": 1.03, "correction_for_the_hole's_images_already_included_eV": 0.0}}, {"line": "O 1s", "atom": "O3", "which_is": "O in HCOOH, bonded to H and C", "atoms_like_it_with_itself": 1, "bond_lengths_ang": {"H": [1.06], "C": [1.27]}, "hydrogen_bonds": ["donated to O, 1.44 Å from the H"], "height_over_the_clean_face's_outermost_heavy_atom_ang": 2.3, "binding_energy_eV": {"r²SCAN": 533.29, "RPBE": 533.19, "PBEsol": 533.22}, "shifts": [{"from": "free HCOOH's O bonded to H and C", "eV": {"r²SCAN": -2.37, "RPBE": -2.55, "PBEsol": -2.39}, "initial-state_part_in_r²SCAN_eV": 1.08, "final-state_part_in_r²SCAN_eV": -3.45}], "in_r²SCAN": {"bader_charge_without_and_with_the_hole_e": [-1.2, -0.73], "species'_gain_of_bader_electrons_with_the_hole": 0.7, "correction_for_the_hole's_images_already_included_eV": -0.02}}, {"line": "Mo 3d5/2", "atom": "Mo4", "which_is": "surface Mo bonded to 2 O and 10 Mo, and to O of the species", "atoms_like_it_with_itself": 1, "bond_lengths_ang": {"O": [2.04, 2.07], "Mo": "2.61 to 3.20", "species O": [2.36]}, "height_over_the_clean_face's_outermost_heavy_atom_ang": -1.1, "binding_energy_eV": {"r²SCAN": 228.4, "RPBE": 228.35, "PBEsol": 228.35}, "shifts": [{"from": "the substrate's own line", "eV": {"r²SCAN": 0.5, "RPBE": 0.45, "PBEsol": 0.45}, "initial-state_part_in_r²SCAN_eV": 0.59, "final-state_part_in_r²SCAN_eV": -0.09}], "in_r²SCAN": {"bader_charge_without_and_with_the_hole_e": [0.74, 0.29], "correction_for_the_hole's_images_already_included_eV": 0.0}}, {"line": "Mo 3d5/2", "atom": "Mo5", "which_is": "surface Mo bonded to O and 10 Mo, and to O of the species", "atoms_like_it_with_itself": 1, "bond_lengths_ang": {"O": [2.12], "Mo": "2.61 to 3.18", "species O": [2.2]}, "height_over_the_clean_face's_outermost_heavy_atom_ang": -1.1, "binding_energy_eV": {"r²SCAN": 228.18, "RPBE": 228.13, "PBEsol": 228.13}, "shifts": [{"from": "the substrate's own line", "eV": {"r²SCAN": 0.28, "RPBE": 0.23, "PBEsol": 0.24}, "initial-state_part_in_r²SCAN_eV": 0.42, "final-state_part_in_r²SCAN_eV": -0.14}], "in_r²SCAN": {"bader_charge_without_and_with_the_hole_e": [0.51, 0.07], "correction_for_the_hole's_images_already_included_eV": 0.0}}], "agreement_of_the_functionals": {"shifts_whose_sign_they_agree_on": 5, "shifts_whose_sign_they_disagree_on": 0, "their_mean_span": "0.15 eV, or 10% of the shifts' mean size"}, "clean_face's_top_atoms'_binding_energies_in_r²SCAN_eV": ["O bonded to 3 Mo, 0.0 Å deep: 530.12", "Mo bonded to 2 O and 10 Mo, 1.1 Å deep: 228.29", "Mo bonded to O and 10 Mo, 1.2 Å deep: 228.05", "Mo bonded to 14 Mo, 3.4 Å deep: 228.01"], "structure": {"about": "In Å, with z along the outward normal. The atoms with lines are numbered, and the rest of the species and the slab's nearest atoms follow.", "cell_ang": [[10.891, 0.0, 0.0], [-3.63, 10.268, 0.0], [0.0, 0.0, 21.0]], "atoms": ["O1 0.00 0.00 0.00", "C2 0.29 0.35 1.17", "O3 1.46 0.72 1.52", "Mo4 -1.46 -0.25 -1.85", "Mo5 1.15 -0.21 -1.87", "H 2.08 0.73 0.67", "H -0.48 0.35 1.93", "O 2.64 0.69 -0.66", "O -2.89 0.69 -0.74", "O -1.99 -1.93 -0.75", "Mo 2.05 -2.71 -1.93", "Mo -2.37 2.31 -1.88", "Mo 0.33 -1.50 -4.12", "Mo -2.39 -1.52 -4.09", "Mo 2.16 1.06 -4.07", "Mo -0.56 -2.85 -1.88", "Mo -0.57 1.05 -4.12", "Mo 0.24 2.46 -1.98", "Mo -4.31 -0.14 -1.94", "Mo 4.00 -0.26 -1.86", "O 1.67 3.23 -0.75", "O 3.48 -1.89 -0.74", "Mo -3.40 -2.72 -1.95", "Mo 3.09 2.30 -1.88", "Mo -3.28 1.05 -4.08", "Mo 3.05 -1.50 -4.07"]}, "run_times": ["the ground state of a slab in VASP, in PBEsol and then RPBE and then r²SCAN (77 atoms): 3,398 s on 16 vCPUs (AMD EPYC).", "a core hole of a slab in VASP, in PBEsol and then RPBE and then r²SCAN, 5 runs (77 atoms): 2,901 to 3,670 s each on 16 vCPUs (AMD EPYC, Intel Xeon)."]}